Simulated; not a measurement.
{"material": "P6₃/mmc AuSn(10-10) on R-3m Pt₃Te₄(0001)", "family": "joints between two conductors", "design": {"substrate": "Pt3Te4", "film": "AuSn", "fit": 1}, "method": "One abrupt interface between two stoichiometric slabs in vacuum, at 0 K, with the film strained to the substrate. Indices are on the axes of each space group's standard setting. Each crystal was relaxed beforehand in r²SCAN+rVV10 in VASP. The learned potential PET-MAD ranked its faces and endings, and with D3 chose the arrangement, and but for magnetic metals and some other magnets set the film's thinning and inner displacements and each slab's far face, which DFT holds as they are. r²SCAN+rVV10 in our DFT code (PAW, 480 eV, dipole correction) relaxed up to 6 Å on each side of the interface, and the same atoms of each slab alone, for up to three pairs of endings. The values are those of the pair with the highest work of separation less the cost of its two cuts, which is the potential's less what the bare slabs gain in DFT.", "check_against_measurements": {"summary": "The works were compared with published values for 30 pairs. The 6 pairs of solid elements, whose values rest on estimated surface energies, were 0.27 J/m² off (root mean square), but the 24 of a metal on a carbide, nitride or boride, mostly measured as liquid drops and then raised by 28% (the median by which the solid metals' calculated surface energies exceed their liquids' measured surface tensions), were 1.3 J/m² too high on average, and their differences hardly beat predicting none (1.15 against 1.26 J/m²). The work functions of 41 faces, nearly all of elements, were 0.31 eV off, and 0.11 eV too low on average. Works between other compounds, and the distance, are unchecked. About a fifth of the library was added after this comparison: most of its magnets, ordered alloys and semimetals, every crystal of over 24 atoms, and those with Pr, Nd or a noble gas.", "properties": {"work of separation": {"bar": "missed, with an error in a change of 1.18 J/m², against a bar of 0.45 and 1.44 for predicting no change", "least_change_taken_as_resolved": "1.45 J/m²"}, "contact potential": {"bar": "missed, with an error in a change of 0.41 eV, against a bar of 0.30 and 0.82 for predicting no change", "least_change_taken_as_resolved": "0.45 eV"}}}, "warnings": ["Nothing tests how far the two crystals would react in time, or whether this interface could be grown. Other faces, endings or oxygen contents can give very different values."], "substrate": {"formula": "Pt3Te4", "space_group": "R-3m", "lattice_lengths_A": [3.997, 3.997, 36.232], "face": "(0001)", "cells_in_the_ending": 1, "outer_planes_before_relaxing": "Te, Pt at 1.2 Å, Pt at 2.7 Å", "on_the_relaxed_bare_face": "each element's outermost atom lies at a depth of 0.0 Å for Te and 1.2 Å for Pt", "bare_work_function_eV": 4.78}, "film": {"formula": "AuSn", "space_group": "P6_3/mmc", "lattice_lengths_A": [4.334, 4.334, 5.586], "face": "(10-10)", "cells_in_the_ending": 1, "outer_planes_before_relaxing": "Sn, Au₂ at 1.3 Å, Sn at 2.5 Å", "on_the_relaxed_bare_face": "each element's outermost atom lies at a depth of 0.0 Å for Sn and 1.2 Å for Au", "note": "The lattice lengths are the unstrained crystal's, and the bare levels the strained film's.", "bare_work_function_eV": 4.36}, "fit": "4 cells of AuSn(10-10) on 7 of Pt₃Te₄(0001), with [1-213] along [10-10], in 96.8 Å² and 113 atoms; the film is strained by +2.1% and −2.1% in the plane and +0.0% along its normal", "values": {"work_of_separation_J_per_m2": 0.71, "shortest_distance_across_A": 2.91, "contact_potential_eV": -0.42}, "standard_errors": {}, "definitions": {"work_of_separation_J_per_m2": "The energy to part the interface into two relaxed slabs, with the film still strained.", "shortest_distance_across_A": "The shortest distance between an atom of the substrate and one of the film.", "contact_potential_eV": "The film's work function less the substrate's, on the bare faces that join."}, "search": ["the learned potential PET-MAD, with D3's dispersion, relaxed 32 placings of 2 pairs of endings, and has a work of separation of 0.80 J/m² for this one", "Pt₃Te₄ ends, before relaxing and in one cell of its face, in Te, Pt at 1.2 Å, Pt at 2.7 Å", "AuSn ends, before relaxing and in one cell of its face, in Sn, Au₂ at 1.3 Å, Sn at 2.5 Å"], "other_endings": ["in the same DFT with Pt₃Te₄ ending in Te, Pt at 1.4 Å, Te at 2.8 Å, which ranks 0.15 J/m² behind: contact potential −0.29 eV and work of separation 0.56 J/m², with a bare work function of 4.65 eV for Pt₃Te₄ and Sn–Te nearest across (its joined cell's furthest atom, of Sn, moved 0.42 Å)"], "bonding": "shortest distance across 2.91 Å (Sn–Te, the film's atom first); contacts within 1.17 times their covalent radii and 0.7 Å of both atoms' shortest: Sn–Te 6.2 per nm² at 2.91–3.18 Å", "structure": {"cell_A": [[0.0, 6.923, 0.0], [-13.989, -3.461, 0.0], [0.0, 0.0, 38.4]], "symbols": "Te Pt Te Te Pt Pt Te Te Pt Te Te Pt Pt Te Te Pt Te Te Pt Pt Te Te Pt Te Te Pt Pt Te Te Pt Te Te Pt Pt Te Te Pt Te Te Pt Pt Te Te Pt Te Te Pt Pt Te Sn Au Au Sn Sn Au Au Sn Sn Au Au Sn Sn Au Au Sn Sn Au Au Sn Sn Au Au Sn Sn Au Au Sn Sn Au Au Sn Sn Au Au Sn Sn Au Au Sn Sn Au Au Sn Sn Au Au Sn Sn Au Au Sn Sn Au Au Sn Sn Au Au Sn Sn Au Au Sn", "substrate_atoms": 49, "positions_from_the_learned_potential_A": [[-12.0, 2.3, 6.58], [-10.0, 1.15, 7.98], [-10.0, 3.46, 9.37], [-11.99, 2.32, 12.1], [-9.98, 1.17, 13.3], [-11.94, 0.03, 14.77], [-11.95, 2.32, 16.02], [-8.01, 2.3, 6.58], [-6.01, 1.15, 7.98], [-6.01, 3.46, 9.37], [-7.98, 2.31, 12.06], [-5.99, 1.13, 13.3], [-8.03, -0.01, 14.76], [-8.02, 2.28, 15.98], [-10.0, -1.16, 6.58], [-8.01, 4.61, 7.98], [-8.01, -0.0, 9.37], [-9.99, -1.14, 12.09], [-7.99, 4.62, 13.29], [-9.99, 3.5, 14.75], [-9.99, -1.15, 16.06], [-4.01, 2.3, 6.58], [-2.01, 1.15, 7.98], [-2.01, 3.46, 9.37], [-3.99, 2.29, 12.08], [-1.99, 1.16, 13.31], [-3.96, 0.01, 14.75], [-3.99, 2.29, 16.05], [-6.01, -1.16, 6.58], [-4.01, 4.61, 7.98], [-4.01, -0.0, 9.37], [-5.98, -1.17, 12.05], [-3.99, 4.6, 13.31], [-6.0, 3.42, 14.74], [-6.01, -1.19, 15.88], [-0.01, 2.3, 6.58], [-12.0, -2.31, 7.98], [-12.0, -0.0, 9.37], [-0.0, 2.33, 12.09], [-11.99, -2.29, 13.32], [-13.98, 3.45, 14.79], [-13.96, -1.11, 15.91], [-2.01, 5.76, 6.58], [-0.01, 4.61, 7.98], [-0.01, 6.92, 9.37], [-2.0, 5.77, 12.1], [-0.01, 4.63, 13.34], [-2.03, 3.47, 14.79], [-1.99, 5.79, 16.04], [-6.42, 1.38, 31.82], [-7.27, -0.99, 30.67], [-9.06, 1.16, 30.68], [-11.67, 0.95, 29.57], [-8.19, 0.07, 28.18], [-5.56, 0.29, 27.02], [-7.31, 2.45, 27.02], [-9.93, 2.23, 25.77], [-6.44, 1.37, 24.52], [-7.33, -1.0, 23.27], [-9.05, 1.15, 23.28], [-11.66, 0.93, 22.09], [-8.21, 0.06, 20.72], [-5.54, 0.33, 19.68], [-7.28, 2.44, 19.6], [-9.92, 2.19, 18.44], [-9.92, -1.21, 31.82], [-10.77, 3.34, 30.67], [-12.56, -1.44, 30.68], [-1.17, 1.81, 29.57], [-11.68, -2.52, 28.18], [-9.06, 4.61, 27.02], [-10.81, -0.15, 27.02], [-13.43, -0.36, 25.77], [-9.93, -1.23, 24.52], [-10.8, 3.32, 23.28], [-12.54, -1.45, 23.28], [-1.2, 1.81, 22.21], [-11.65, -2.54, 20.74], [-9.11, 4.6, 19.48], [-10.8, -0.15, 19.57], [-13.48, -0.39, 18.69], [-13.41, 3.11, 31.82], [-0.27, 4.2, 30.67], [-2.07, 6.35, 30.68], [-4.67, -0.78, 29.57], [-1.19, 5.26, 28.18], [-12.56, 2.02, 27.02], [-0.32, 0.72, 27.02], [-2.94, 0.5, 25.77], [-13.43, 3.1, 24.52], [-0.29, 4.2, 23.28], [-2.08, 6.33, 23.32], [-4.69, -0.79, 22.15], [-1.24, 5.29, 20.8], [-12.61, 2.04, 19.59], [-0.33, 0.71, 19.74], [-2.93, 0.55, 18.49], [-2.92, 3.98, 31.82], [-3.77, 1.61, 30.67], [-5.57, 3.75, 30.68], [-8.17, 3.55, 29.57], [-4.69, 2.67, 28.18], [-2.06, 2.88, 27.02], [-3.81, 5.05, 27.02], [-6.44, 4.83, 25.77], [-2.94, 3.97, 24.52], [-3.83, 1.6, 23.32], [-5.58, 3.75, 23.28], [-8.2, 3.54, 22.08], [-4.68, 2.69, 20.79], [-2.09, 2.89, 19.72], [-3.79, 5.05, 19.59], [-6.42, 4.87, 18.63]], "relaxed_positions_A": [[-12.0, 2.3, 6.58], [-10.0, 1.15, 7.98], [-10.0, 3.46, 9.37], [-12.0, 2.31, 12.07], [-9.99, 1.17, 13.27], [-11.95, 0.01, 14.74], [-11.96, 2.31, 15.98], [-8.01, 2.3, 6.58], [-6.01, 1.15, 7.98], [-6.01, 3.46, 9.37], [-7.98, 2.3, 12.04], [-6.0, 1.13, 13.28], [-8.05, -0.02, 14.73], [-8.02, 2.27, 15.96], [-10.0, -1.16, 6.58], [-8.01, 4.61, 7.98], [-8.01, -0.0, 9.37], [-9.99, -1.15, 12.08], [-7.99, 4.61, 13.26], [-9.99, 3.5, 14.73], [-10.0, -1.16, 16.04], [-4.01, 2.3, 6.58], [-2.01, 1.15, 7.98], [-2.01, 3.46, 9.37], [-3.99, 2.29, 12.07], [-1.99, 1.15, 13.3], [-3.97, 0.0, 14.74], [-4.01, 2.28, 16.03], [-6.01, -1.16, 6.58], [-4.01, 4.61, 7.98], [-4.01, -0.0, 9.37], [-5.98, -1.16, 12.03], [-4.0, 4.6, 13.29], [-6.0, 3.42, 14.73], [-6.02, -1.17, 15.85], [-0.01, 2.3, 6.58], [-12.0, -2.31, 7.98], [-12.0, -0.0, 9.37], [-0.01, 2.32, 12.06], [-12.0, -2.3, 13.29], [-13.99, 3.44, 14.77], [-13.96, -1.13, 15.88], [-2.01, 5.76, 6.58], [-0.01, 4.61, 7.98], [-0.01, 6.92, 9.37], [-2.01, 5.76, 12.08], [-0.01, 4.61, 13.3], [-2.03, 3.46, 14.78], [-1.99, 5.78, 16.02], [-6.42, 1.39, 31.84], [-7.27, -0.99, 30.69], [-9.07, 1.16, 30.69], [-11.67, 0.95, 29.59], [-8.19, 0.08, 28.2], [-5.57, 0.29, 27.04], [-7.32, 2.46, 27.04], [-9.94, 2.24, 25.79], [-6.44, 1.37, 24.54], [-7.33, -0.99, 23.29], [-9.06, 1.15, 23.28], [-11.66, 0.93, 22.1], [-8.18, 0.04, 20.72], [-5.54, 0.32, 19.66], [-7.29, 2.44, 19.65], [-9.96, 2.23, 18.43], [-9.92, -1.21, 31.84], [-10.77, 3.34, 30.69], [-12.57, -1.43, 30.69], [-1.18, 1.82, 29.59], [-11.69, -2.52, 28.2], [-9.06, 4.62, 27.04], [-10.81, -0.14, 27.04], [-13.44, -0.36, 25.79], [-9.94, -1.22, 24.54], [-10.81, 3.32, 23.3], [-12.55, -1.45, 23.3], [-1.21, 1.8, 22.2], [-11.66, -2.51, 20.75], [-9.09, 4.59, 19.52], [-10.77, -0.14, 19.56], [-13.47, -0.35, 18.64], [-13.42, 3.12, 31.84], [-0.28, 4.21, 30.69], [-2.07, 6.36, 30.69], [-4.68, -0.78, 29.59], [-1.2, 5.27, 28.2], [-12.56, 2.02, 27.04], [-0.32, 0.73, 27.04], [-2.94, 0.51, 25.79], [-13.44, 3.11, 24.54], [-0.29, 4.21, 23.29], [-2.07, 6.33, 23.35], [-4.68, -0.79, 22.16], [-1.25, 5.31, 20.81], [-12.61, 2.04, 19.67], [-0.33, 0.73, 19.71], [-2.95, 0.55, 18.46], [-2.93, 3.98, 31.84], [-3.78, 1.61, 30.69], [-5.57, 3.76, 30.69], [-8.17, 3.55, 29.59], [-4.69, 2.67, 28.2], [-2.07, 2.89, 27.04], [-3.82, 5.05, 27.04], [-6.44, 4.84, 25.79], [-2.94, 3.97, 24.54], [-3.83, 1.6, 23.35], [-5.59, 3.75, 23.29], [-8.22, 3.55, 22.1], [-4.66, 2.68, 20.81], [-2.08, 2.91, 19.71], [-3.81, 5.05, 19.62], [-6.41, 4.85, 18.61]], "largest_force_eV_per_A": 0.037}, "run_times": ["structure search with the learned potential PET-MAD and D3 (113 atoms): 124 s on 16 vCPUs (AMD EPYC).", "r²SCAN+rVV10 relaxation of a slab in our DFT code, 5 runs (49 to 113 atoms): 111 to 1,033 s each on 16 vCPUs (Intel Xeon).", "r²SCAN+rVV10 single point of a slab in our DFT code, 5 runs (49 to 113 atoms): 76 to 672 s each on 16 vCPUs (Intel Xeon)."]}